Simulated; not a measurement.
{"formula": "SrCo2C2", "space_group": "I4/mmm", "property": "orbital make-up of the electronic states", "method": {"name": "r²SCAN, with Löwdin's projections of the states", "program": "our DFT code", "known_error": "In our tests on 61 crystals, our DFT code and VASP agreed within 0.05 eV on a centre and 1 point on a share nine times in ten, but another choice of orbitals often changes a share by 10 to 60% of itself, and typically moves a centre by 0.1 eV, or by 0.3 for an early metal's d and 0.7 for a metal's p."}, "notes": ["Our DFT code projects the states on free atoms' orbitals, made orthogonal by Löwdin's method, and our own script averages over energy, so counts and shares are approximate.", "A shell's centre is the mean energy of the middle 80% of its filled states, over all its element's atoms, and its marks are the means around their 10% and 90% points. Its count includes its share of the bonds, so a formally empty shell has one too.", "Energies are from the Fermi level, and states are counted down to −12 eV, or −17 for C 2p. A shell may have gaps between its marks, so its centre is a mean and needn't be a level. Weight in a distant band can pull a mark far out, and the centre too.", "Densities of states are of both spins, and are converged to about 5%, except beside narrow peaks and in dips. Those at the Fermi level are averaged over about 0.1 eV, so beside a steep edge they take in its tail.", "The rest of the states lies in shells that aren't named, such as most elements' outer s, or in no orbital, as between the atoms. Most metals' empty p shells aren't projected on, so their neighbours' counts and shares take in part of that weight.", "The empty d shell of Sr is projected on for the shares, and not for the counts.", "The d shell of Sr is wide enough to take in part of the neighbours' states, so its weight at the Fermi level can be too high.", "The remaining notes are on the crystal's structure and ground state.", "r²SCAN puts the magnetic metals Cr, Fe and Co too low in energy beside many of their compounds, so one that has been made can seem unstable, most of all where that element is among its competing phases."], "values": {"filled_shells": {"Co 3d": {"electrons_per_atom": 7.7, "centre_eV": -2.84, "lower_mark_eV": -5.5, "upper_mark_eV": -1.0}, "C 2p": {"electrons_per_atom": 3.5, "centre_eV": -4.51, "lower_mark_eV": -6.2, "upper_mark_eV": -1.8}}, "states_at_the_fermi_level_per_eV_per_atom": 0.23, "mean_states_per_eV_per_atom_in_ranges_from_the_fermi_level": {"−1.5 to 0 eV": 0.67, "−0.3 to 0 eV": 0.26, "0 to 0.3 eV": 0.23, "0 to 1.5 eV": 0.53}, "shares_at_the_fermi_level_percent": {"Co 3d": 51, "C 2p": 30, "Sr 4d": 11, "the rest": 8}, "states_at_the_fermi_level_per_eV_per_atom_of_its_element": {"Sr 4d": 0.12, "Co 3d": 0.29, "C 2p": 0.17}}, "structure": {"cell": {"a": 3.359, "c": 10.856}, "sites": [["Sr", "2a", 0, 0, 0], ["Co", "4d", 0, 0.5, 0.25], ["C", "4e", 0, 0, 0.3365]], "relaxed_in": "r²SCAN", "starting_structure": "a calculated one, made by putting other elements into a structure from the Materials Project or the Crystallography Open Database and relaxing it with the learned potential PET-OMat"}, "ground_state": {"method": "r²SCAN", "program": "our DFT code", "energy_above_hull_meV_per_atom": 79, "magnetic_order": "none"}, "notes_on_the_results": {"notes": ["Within 1.5 eV of the Fermi level the density of states, per eV and atom and averaged over about 0.1 eV, is highest (1.34) at −1.25 eV. It stays above half of that from −2.12 to −0.98 eV, which reaches beyond those 1.5 eV. Within 1.5 eV of the Fermi level it is lowest (0.22) at +0.10 eV."]}, "run_times": {"this_property": ["Our DFT code, r²SCAN single point with density of states, 2 runs (5 atoms, 11×11×11 k-mesh, 20×20×20 k-mesh for the density of states): 21 s each on 4 vCPUs (AMD EPYC).", "Of these, the runs added for the analysis of the shells (methods run: r²SCAN) used 84 vCPU-seconds.", "Of these, the runs added for the analysis of the Fermi level (methods run: r²SCAN) used 84 vCPU-seconds.", "A calculation may also rest on runs that weren't added for it."]}}